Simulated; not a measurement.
{"formula": "K3CoO2", "space_group": "Pnma", "property": "altermagnetism and spin splitting", "method": {"name": "r²SCAN", "program": "dft", "known_error": "Its classing of a given order agreed with a second analysis for all 137 antiferromagnets in our tests, so it is as sure as the calculated order and structure."}, "notes": ["In the calculated order, spins are opposed in all of the Co–Co pairs at 5.07 Å and in none at 5.64 Å. The real crystal's pattern can be another.", "The remaining notes are on the crystal's structure and ground state.", "r²SCAN can choose the wrong magnetic order, or give one to a crystal that really has none."], "caution": "The crystal's structure or ground state is in some doubt; see the notes after the results.", "values": {"is_altermagnet": false, "largest_spin_moment_within_a_sphere_μB": 1.67, "best_other_order_less_best_altermagnet_meV_per_magnetic_atom": -2.7}, "structure": {"cell": {"a": 11.833, "b": 7.258, "c": 5.971}, "sites": [["K", "4c", 0.0964, 0.25, 0.2206], ["K", "8d", 0.1385, 0.0002, 0.6692], ["Co", "4c", 0.3815, 0.25, 0.6808], ["O", "4c", 0.2826, 0.25, 0.463], ["O", "4c", 0.4732, 0.25, 0.9096]], "relaxed_in": "r²SCAN", "starting_structure": "a calculated one from the Materials Project"}, "ground_state": {"method": "r²SCAN", "program": "dft", "energy_above_hull_meV_per_atom": 0, "magnetic_order": "antiferromagnetic"}, "notes_on_the_results": {"notes": ["It isn't an altermagnet, since an inversion takes one spin's atoms to the other's, which makes the two spins' bands the same at every k-point. Of the orders that were searched, the best altermagnet lies 2.7 meV per Co higher. That compares the best order of each sort on the structure and k-points of the search's rougher runs, and so leaves out what each gains by relaxing.", "The remaining notes are on the crystal's structure and ground state.", "Without a U, the gap in r²SCAN of a compound with moments on an open d shell can be several times too narrow."]}}